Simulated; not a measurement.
{"formula": "VW4Cr3", "space_group": "P4/mmm", "property": "optical response and colour of a metal", "method": {"name": "r²SCAN", "program": "dft", "known_error": "In our tests on 21 metals, its reflectance near 633 nm missed the measured one by 4 percentage points in the median, but by 19 to 28 in copper, TiN and AuAl₂, and in an earlier test by 38 in VN."}, "notes": ["The spectrum is that of independent particles, without local fields or spin–orbit coupling. The free electrons' damping isn't calculated, but taken as 0.1 eV. The transitions between bands are smeared by 0.1 eV, and their lifetimes, which would smooth peaks and dips, are left out.", "A reflectance is a flat surface's at normal incidence, and the colour is that of its mirror reflection in daylight. They and ε are means over polarisations. The film is free-standing and has that mean ε, and the sunlight is AM1.5G. The sphere is far smaller than the wavelength, and a value for a range is a mean over photon energy.", "The lowest plasmon is taken as the first energy at which ε₁ rises through zero with an ε₂ under 2, or under 5 if that zero is sharp. The strongest peak of energy loss can lie far higher. Over 8 eV ε₁ often grazes zero, so the plasmon can be many eV wide, and another zero could have counted. Its energy hasn't been tested against measurement.", "The remaining notes are on the crystal's structure and ground state.", "r²SCAN puts the magnetic metals Cr, Fe and Co too low in energy beside many of their compounds, so one that has been made can seem unstable, most of all where that element is among its competing phases."], "structure": {"cell": {"a": 3.022, "c": 12.132}, "sites": [["V", "1a", 0, 0, 0], ["W", "2h", 0.5, 0.5, 0.1285], ["W", "2h", 0.5, 0.5, 0.3762], ["Cr", "1b", 0, 0, 0.5], ["Cr", "2g", 0, 0, 0.2519]], "relaxed_in": "r²SCAN", "starting_structure": "a calculated one from the Alexandria database"}, "values": {"unscreened_plasma_energy_of_free_electrons_eV": 5.35, "least_unscreened_plasma_energy_over_polarisations_eV": 5.03, "polarisation_of_plasmon_and_onset": "none, as they are those of the mean ε", "lowest_plasmon_eV": 12.36, "interband_onset_eV": null, "reflectance_percent": {"450 nm": 57, "550 nm": 57, "633 nm": 57, "650 nm": 57}, "permittivity_at_633_nm": {"ε1": 5.5, "ε2": 29}, "interband_ε2": {"0.5 eV": 61, "0.75 eV": 40, "1 eV": 49, "1.25 eV": 42, "1.5 eV": 33, "2 eV": 29, "3 eV": 26, "5 eV": 23}, "colour_CIELAB": {"L*": 80, "a*": -1, "b*": 0, "C*": 1}, "sunlight_absorbed_by_an_opaque_piece_percent": 38, "daylight_through_a_10_nm_film_percent": 14, "width_of_hyperbolic_range_eV": 0.0, "absorption_of_a_small_sphere_in_water_um2_per_um3": {"400 to 700 nm": 8.9, "700 to 1350 nm": 3.9}, "mean_interband_ε2_from_800_to_2500_nm": 43}, "ground_state": {"method": "r²SCAN", "program": "dft", "energy_above_hull_meV_per_atom": 132, "magnetic_order": "none"}, "notes_on_the_results": {"notes": ["The free electrons' plasma energy is 5.35 eV (5.5 across c and 5.0 along c). The mean ε₁ first rises through zero at 1.61 eV, but with an ε₂ of 31 that is too damped to count as a plasmon. The lowest zero that is sharp, or has little loss, is the plasmon at 12.36 eV.", "Up to 8 eV, the mean ε₂ of the transitions between bands has a local peak of 23 at 5.0 eV. It is already over 1 at 0.3 eV, the lowest energy that is looked at, so no onset is given. A clear window, in which it stays under 1 just above the plasmon, is looked for only where the plasmon lies under 5 eV.", "The absorption of a small sphere of it in water has no strong, clear peak between 0.5 and 5 eV, but rises to 23 μm² per μm³ by 5 eV. The sphere's plasmon needs ε₁ near −3.5 and a small ε₂.", "From 4.46 eV to 4.63 eV, ε₁ is negative for one polarisation and positive for another, and that is the widest of several such stretches. But to count as hyperbolic it has to be larger in size than ε₂ in both, and no such range is 0.05 eV wide. Within that stretch it comes nearest at 4.56 eV, where ε is 0.32 + 20i across c and −1.0 + 21i along c."]}, "run_times": {"this_property": ["r²SCAN single point with independent-particle optics (8 atoms, 588 k-points, 147-point k-mesh for the optics, 133 bands, k·p interpolation between the k-points): 2.0 min on 4 vCPUs (AMD EPYC)."]}}